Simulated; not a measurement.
{"material": "amorphous Ge₄₈Se₃₈Te₁₄", "nominal_atomic_percent": {"Ge": 48.0, "Se": 38.0, "Te": 14.0}, "how_its_cells_were_made": "A learned potential (a NEP) cooled 6 melts of about 100 atoms (starting temperature 1200 K) at 0.7 K/ps, under 0.3 GPa, and another, PET-MAD, annealed them. VASP, in r²SCAN+rVV10 without spin, then relaxed each glass's atoms and volume at 0 K. The melts were cooled under a load, which was chosen to bring six trial glasses near their measured densities. So fast a quench leaves more disorder than a real glass has, and the composition may really crystallise or unmix.", "cell": "Number 5 of 6. One cell's values scatter about the glass's.", "atoms_in_the_cell": {"Ge": 48, "Se": 38, "Te": 14}, "structure": {"method": "A learned potential's quench, last relaxed in r²SCAN+rVV10 by our DFT code.", "cubic_cell_side_angstrom": 14.077, "positions_angstrom": {"Ge": [[2.67, 0.16, 9.91], [8.35, 0.68, 4.68], [1.9, 2.98, 0.55], [3.6, 4.81, 0.62], [9.6, 11.32, 9.88], [11.38, 12.02, 5.62], [3.97, 10.37, 4.21], [12.25, 0.21, 8.46], [13.93, 9.27, 6.94], [7.22, 4.73, 13.58], [12.33, 4.77, 13.29], [4.25, 2.56, 4.84], [3.98, 6.51, 11.48], [12.72, 11.41, 13.21], [3.48, 2.5, 9.07], [13.62, 13.91, 13.13], [6.82, 4.28, 5.88], [5.24, 12.71, 4.77], [2.05, 11.12, 12.93], [6.0, 6.26, 2.67], [9.4, 4.79, 10.44], [13.37, 3.81, 3.21], [11.24, 5.3, 3.07], [2.69, 0.91, 1.55], [0.4, 10.84, 9.68], [10.72, 8.78, 11.21], [5.59, 7.69, 5.83], [4.17, 11.3, 9.37], [5.9, 5.58, 9.19], [1.2, 8.78, 4.9], [9.49, 2.23, 10.86], [11.18, 10.86, 2.19], [11.65, 9.58, 5.82], [11.19, 2.7, 6.0], [8.39, 8.3, 6.93], [2.37, 7.02, 0.8], [0.56, 4.31, 11.58], [6.15, 13.05, 2.43], [5.1, 8.01, 13.3], [13.57, 5.65, 6.16], [6.1, 10.88, 7.63], [0.57, 3.28, 7.13], [9.08, 12.86, 6.15], [1.04, 7.04, 2.93], [4.33, 12.45, 13.03], [10.36, 10.96, 13.91], [10.16, 2.13, 0.19], [6.51, 11.36, 13.36]], "Se": [[0.99, 12.96, 11.25], [7.77, 6.09, 11.56], [13.97, 7.13, 8.04], [6.9, 7.42, 0.82], [10.45, 9.4, 7.93], [9.47, 2.79, 4.37], [10.05, 8.65, 13.58], [8.18, 0.21, 2.37], [5.27, 4.02, 2.14], [1.65, 10.81, 3.72], [7.74, 6.02, 4.2], [13.85, 1.87, 9.08], [13.26, 12.9, 6.83], [6.6, 10.85, 1.58], [13.65, 2.74, 1.06], [6.95, 8.92, 8.8], [2.63, 9.85, 10.63], [13.33, 10.33, 1.23], [10.28, 4.63, 0.78], [4.24, 7.43, 3.72], [2.69, 1.92, 6.84], [10.26, 1.29, 7.68], [4.81, 5.54, 6.76], [6.11, 0.8, 5.7], [4.8, 13.34, 10.83], [11.59, 12.88, 3.4], [1.82, 2.31, 12.35], [1.65, 6.62, 12.57], [6.45, 9.48, 11.97], [11.53, 12.94, 10.26], [2.81, 0.73, 3.88], [11.62, 2.53, 12.16], [13.21, 9.6, 11.62], [4.75, 4.38, 12.62], [11.47, 4.77, 7.09], [2.69, 12.73, 8.04], [3.48, 9.17, 0.6], [8.04, 2.32, 12.87]], "Te": [[10.2, 8.93, 3.67], [8.35, 5.54, 7.95], [11.61, 6.18, 10.87], [1.74, 4.62, 3.7], [12.85, 6.9, 1.66], [3.37, 9.16, 6.6], [8.7, 12.65, 12.7], [6.05, 2.8, 9.15], [7.82, 12.97, 8.49], [7.5, 11.1, 4.96], [2.13, 4.71, 9.32], [13.4, 1.76, 4.96], [1.1, 13.01, 1.12], [5.05, 0.47, 0.42]]}}, "density": {"method": "The volume that VASP's r²SCAN+rVV10 gave after the learned potential's quench.", "known_error": "It was about 4% under the measured density in 32 chalcogenide glasses and films.", "g_per_cm3": 4.93}, "thermal_conductivity": {"method": "Calculated by the harmonic theory of Allen and Feldman, in r²SCAN+rVV10 without spin, by our plane-wave PAW DFT code. That relaxed the cell's atoms again at its volume, to 0.003 eV/Å, and found its force constants by perturbation theory, at 300 eV and Γ. They were interpolated to 4×4×4 wavevectors, with the long-ranged forces of the Born charges. A mode's diffusivity sums its couplings to the others by the heat flux, and we gave that sum's delta function a Gaussian's standard deviation of 0.38 meV, which is four spacings of the lower half of the modes. The modes have Bose–Einstein statistics, and the structure is frozen at every temperature. Anharmonicity, the long free paths of sound waves, any electrons' heat and a film's interfaces are left out.", "known_error": "It usually reads low, and it failed its check on changes. For about 35 chalcogenide glasses and films at room temperature, it gave a median of about 0.75 of the measured value, and 0.6 to 1.15 for eight in ten. Most bulk selenides read about 0.7, as did Ge₂Sb₂Te₅, the best-measured film, while one laboratory's films and two Te-rich glasses mostly read high. It followed the changes among bulk Ge–Ga–Se glasses, but among like tellurides it did worse than assuming none. Other temperatures are unchecked, and many such glasses soften or crystallise below 600 K.", "cautions": ["Some of these results are doubtful; see the notes after them."], "at_300_k_w_per_m_k": 0.182, "along_x_y_and_z_at_300_k_w_per_m_k": [0.191, 0.159, 0.196], "by_temperature_w_per_m_k": {"100 K": 0.164, "150 K": 0.174, "200 K": 0.178, "250 K": 0.181, "300 K": 0.182, "400 K": 0.183, "500 K": 0.184, "600 K": 0.184}, "notes_on_the_results": {"cautions": ["In this cell, some interpolated modes away from Γ are imaginary, and are left out."]}}, "dielectric_response": {"method": "Perturbation theory in r²SCAN+rVV10 by our DFT code, on one shifted k-point, with the ions' part from the harmonic modes at Γ. One soft mode can dominate that part in a cell.", "known_error": "These weren't checked against measurements, and defect levels in a quenched cell's gap can inflate them. In 99 chalcogenide cells the electronic constant was a median 6% above that of a method in VASP, and the static one 9%. In this cell, the program warned that the k-points may be too few for this response.", "electronic_dielectric_constant": 13.8, "static_dielectric_constant": 25.6, "mean_born_charges_e": {"Ge": 2.16, "Se": -2.04, "Te": -1.89}}, "run_times": ["r²SCAN+rVV10 relaxation, perturbation theory with a field and Allen–Feldman sums in our DFT code (100 atoms): 1,652 s on 16 vCPUs (AMD EPYC)."]}